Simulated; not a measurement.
{"formula": "Ca2GaMoO6", "space_group": "P2_1/c", "property": "lattice thermal conductivity", "of": {"temperature_K": 300}, "method": {"name": "the phonons' Boltzmann equation with three-phonon, four-phonon and isotope scattering but none by spins, and wave-like tunnelling between branches, on forces from r²SCAN+U", "program": "The DFT code, phono3py 4.13 and FourPhonon 1.3, with our own scripts for the force constants", "known_error": "Our test against measurement left out runs that failed such a check."}, "notes": ["The crystal is taken as perfectly ordered, and any mixing of its elements on one kind of site, as in a solid solution, would usually lower the conductivity, and greatly if their masses differ widely.", "The forces are those of the ferromagnetic state that was calculated, at 0 K. Heat that the spins carry is left out, and so is their scattering of phonons. That scattering would lower the lattice's part, above all where the spins are disordered. In our test at 300 K, MnF₂, MnO and MnTe, and NiO and Fe₂O₃ with a U, came out at 0.7 to 1.4 times their measured conductivities, but Cr₂O₃ at 3.4 times.", "An element's sites are numbered in the order in which the structure lists them.", "Wavevectors q are in the reciprocal axes of the conventional cell.", "The remaining notes are on the crystal's structure and ground state.", "The gap in r²SCAN+U may be too narrow, but a U on Mo or W can also open a gap in a crystal that is really a metal.", "r²SCAN+U can choose the wrong magnetic order, or give one to a crystal that really has none.", "A U can give moments to a compound with one d electron that really has none, as it does the metal SrVO₃, and VO₂, whose ions really pair."], "caution": "Some of these results are doubtful; see the notes after them.", "structure": {"cell": {"a": 5.38, "b": 5.474, "c": 9.424, "beta": 125.3}, "sites": [["Ca", "4e", 0.2562, 0.0472, 0.7467], ["Ga", "2a", 0, 0, 0], ["Mo", "2d", 0.5, 0, 0.5], ["O", "4e", 0.1617, 0.0236, 0.2466], ["O", "4e", 0.2493, 0.7101, 0.0469], ["O", "4e", 0.3453, 0.2156, 0.0412]], "relaxed_in": "r²SCAN+U (U = 2.7 eV on Mo)", "starting_structure": "a calculated one from the Alexandria database"}, "values": {"conductivity_W_per_m_K": null}, "ground_state": {"method": "r²SCAN+U", "program": "dft", "energy_above_hull_meV_per_atom": 26, "magnetic_order": "ferromagnetic"}, "notes_on_the_results": {"notes": ["Those differ slightly, which adds to the error of any difference between the runs, and can by itself fail a check.", "The conductivity isn't settled, since the fitted force constants miss the cubic forces by 31.1%, where the limit is 25%. That is a failure of the fit, which in a magnet or a metal can come of the electrons changing their state as the atoms move.", "The solution itself came to 5.17 W/(m K), as a mean over directions. That and the figures below may be far off, and count as no values. The force constants were fitted to the forces in 70 randomly displaced supercells, with Born charges found by perturbation theory with PBEsol+U, on the crystal as relaxed in that, with a U of 4.38 eV on Mo.", "By direction, the solution came to 4.65 W/(m K) along a, 4.81 along b and 5.65 along c, and its principal values are 4.64, 4.81 and 6.05. The lowest lies 3° from a.", "The heat capacity is 2.88 MJ/(m³ K). In displacements as large as classical thermal motion's, the cubic forces are 17% of the harmonic ones. The strongest bonds set that figure, which says little of a loosely held atom. Over all the modes, most of which carry little heat, the phonons' widths are on average 2.5% of their frequencies. Four-phonon collisions make 5% of the scattering of those that carry the heat.", "Half of the heat is carried by phonons below 82 cm⁻¹, and nine tenths below 229, in a spectrum that reaches 799. Half is carried by free paths of over 22 nm, in modes that hold 0.71% of the heat capacity. Half is carried by phonons that are faster than 3.7 km/s, and half by those that live longer than 5.3 ps. These medians follow whichever modes still carry the heat, so more scattering can raise them.", "By frequency, in steps of 50 cm⁻¹ from zero, the shares of the heat are 21, 41, 15, 9, 5, 3 and 1%, with 4% above 350. By branch, counted from the lowest at each wavevector, the first 6 carry 20, 24, 25, 4, 2 and 1%, and the other 54 together 25%.", "These are the 8 modes with the largest shares of the heat on this mesh of 405 wavevectors, each with its number of equivalent wavevectors, its frequency, speed and lifetime, and their joint share: branch 3 at q = (1/9, 0, −1/45), ×2, 59 cm⁻¹, 7.3 km/s, 19 ps, 3.8%; branch 3 at q = (0, 1/9, 1/5), ×4, 87 cm⁻¹, 7.5 km/s, 9.8 ps, 3.5%; branch 3 at q = (1/9, 0, −2/9), ×2, 62 cm⁻¹, 7.2 km/s, 16 ps, 3.2%; branch 3 at q = (0, 0, 1/5), ×2, 68 cm⁻¹, 7.7 km/s, 12 ps, 2.7%; branch 2 at q = (0, 1/9, 0), ×2, 32 cm⁻¹, 4.7 km/s, 36 ps, 2.6%; branch 3 at q = (1/9, 1/9, −2/9), ×4, 82 cm⁻¹, 7.3 km/s, 6.8 ps, 2.2%; branch 2 at q = (0, 0, 1/5), ×2, 42 cm⁻¹, 4.6 km/s, 26 ps, 2.1%; branch 3 at q = (1/9, 1/9, −1/45), ×4, 77 cm⁻¹, 7.2 km/s, 6.7 ps, 2.1%. The modes nearest Γ also stand for the longer waves that the mesh misses, so their shares, and those of the lowest frequencies, depend on the mesh.", "It would be 5% higher without four-phonon scattering, 1% higher with one isotope of each element, and the same by relaxation times. Tunnelling between modes gives 14% of it, or 0.72 W/(m K), which is left out of the shares of the heat above. Our own correction for the longest sound waves, which phono3py's mesh samples poorly, gives 14% of the conductivity. In grains of 100 nm, whose walls scatter every phonon, it is 3.98 W/(m K), or 77% as much. That includes 0.73 W/(m K) of tunnelling, which was calculated again with the walls' scattering added to the modes' widths. Of the heat in those grains, tunnelling aside, half is carried below 99 cm⁻¹ and nine tenths below 267, and the lowest three branches carry 59%. With tunnelling, the conductivity within such a grain is 3.65 W/(m K) along a, 3.82 along b and 4.25 along c. Tunnelling isn't calculated again for the mean values without four-phonon scattering and with one isotope of each element, but is held at 0.72 W/(m K).", "By the fitted force constants, the lowest optical mode at Γ is 116 cm⁻¹, with 30% of its kinetic energy on Mo, 26% on O (13% on O2 and 11% on O3), 24% on Ga and 20% on Ca; and the lowest mode of the waves that double the cell, at q = (0, 0, 1/2), is 85 cm⁻¹, moving the atoms mostly along a, with 32% of its kinetic energy on Mo, 23% on O, 22% on Ca and 22% on Ga. A mode can be low because its atoms are heavy, so these shares needn't show which atom is held most loosely.", "A separate calculation of its harmonic spectrum, by frozen waves, found no imaginary mode at its own wavevectors."]}, "run_times": {"this_property": ["Drawing of randomly displaced supercells: 2 s on 4 vCPUs (AMD EPYC).", "r²SCAN+U single point, 73 runs (spin-polarised): from 21 s (60 atoms, 12 k-points) to 5.5 min (100 atoms, 9 k-points) on 16 vCPUs, summing to 1.8 h.", "r²SCAN+U single point (100 atoms, 12 k-points, spin-polarised): 11 min on 16 vCPUs (AMD EPYC).", "PBEsol+U single point, 4 runs (20 atoms, spin-polarised): from 7 s (24 k-points, light settings) to 23 s (36 k-points) on 4 vCPUs, summing to 56 s.", "PBEsol+U single point (20 atoms, 200 k-points, spin-polarised): 12 s on 16 vCPUs (AMD EPYC).", "PBEsol+U search for the lowest filling of the orbitals, 2 runs (20 atoms, 12 k-points, spin-polarised, light settings): 6 to 70 s each on 4 vCPUs (AMD EPYC).", "PBEsol+U relaxation (20 atoms, 36 k-points, spin-polarised, 7 steps): 22 s on 16 vCPUs (Intel Xeon).", "PBEsol+U single point with band energies, 3 runs (20 atoms, 200 k-points, spin-polarised): from 12 s (bands at 35 k-points) to 27 s (bands at 97 k-points) on 16 vCPUs, summing to 56 s.", "PBEsol+U DFPT permittivity and Born charges with their ground state (20 atoms, 96 k-points, further k-points of its own for the field's response, spin-polarised): 64 s on 16 vCPUs (AMD EPYC).", "phono3py and FourPhonon, phonon Boltzmann transport with three-phonon scattering and randomly sampled four-phonon processes, after a fit of force constants to given forces (20 atoms, 405 three-phonon q-points): 7.5 min on 16 vCPUs (AMD EPYC).", "Together these used 35 vCPU-hours."]}}